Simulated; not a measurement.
{"formula": "Li2In2GeSe6", "space_group": "Cc", "property": "relaxed structure and ground state", "method": {"name": "SCAN", "program": "VASP 6.6.1", "in_general": "The crystal is relaxed with density functional theory in VASP, a plane-wave PAW code, using SCAN, a meta-GGA functional, with spin. DFT starts from a learned potential's guess (PET-MAD or PET-OMat) where that lies near the starting structure, and from the starting structure too where the guess goes far. A few collinear magnetic orders are tried wherever a moment survives, and the relaxation keeps the starting symmetry unless such an order lowers it. All this is at 0 K, for perfectly ordered crystals, without zero-point energy, spin–orbit coupling, a Hubbard U or long-range dispersion forces. VASP gives the energies, forces and stresses, and our own optimiser moves the atoms and the cell, with the stress corrected for the finite cutoff."}, "values": {"volume_Å3_per_atom": 26.3, "density_g_per_cm3": 4.53, "formation_energy_eV_per_atom": -0.797, "band_gap_eV": 1.56, "least_direct_gap_eV": 1.56, "magnetic_order": "none"}, "structure": {"cell": {"a": 12.831, "b": 7.513, "c": 12.764, "beta": 109.86}, "sites": [["Li", "4a", 0, 0.1009, 0], ["Li", "4a", 0.209, 0.2927, 0.6651], ["In", "4a", 0.0206, 0.4094, 0.3119], ["In", "4a", 0.3449, 0.0699, 0.008], ["Ge", "4a", 0.2733, 0.2327, 0.2507], ["Se", "4a", 0.0158, 0.2559, 0.4934], ["Se", "4a", 0.197, 0.2593, 0.0572], ["Se", "4a", 0.2024, 0.9772, 0.3056], ["Se", "4a", 0.2258, 0.4856, 0.3325], ["Se", "4a", 0.3961, 0.2264, 0.622], ["Se", "4a", 0.4663, 0.2488, 0.3043]], "relaxed_in": "SCAN", "starting_structure": "a measured one from the Crystallography Open Database", "before_relaxation": {"space_group": "Cc", "cell": {"a": 12.723, "b": 7.453, "c": 12.67, "beta": 109.83}, "sites": [["Li", "4a", 0, 0.099, 0], ["Li", "4a", 0.2073, 0.306, 0.6514], ["In", "4a", 0.0189, 0.4084, 0.3067], ["In", "4a", 0.3421, 0.0711, 0.0029], ["Ge", "4a", 0.2721, 0.2323, 0.2472], ["Se", "4a", 0.0131, 0.2558, 0.4877], ["Se", "4a", 0.1963, 0.264, 0.0536], ["Se", "4a", 0.1995, 0.9772, 0.3009], ["Se", "4a", 0.2247, 0.4853, 0.3295], ["Se", "4a", 0.3947, 0.2253, 0.6164], ["Se", "4a", 0.4654, 0.248, 0.299]]}}, "measured": ["Measured at an unlisted temperature: a = 12.723 Å, b = 7.453 Å, c = 12.670 Å and β = 109.83° (Yin et al., Inorganic Chemistry, 2012; COD 4329226). The relaxed volume is 2.4% larger. In the measured cell, the relaxed fractional coordinates put every atom within 0.15 Å of its measured place."], "notes_on_the_results": {"notes": ["Relaxed Li₂In₂GeSe₆: space group Cc, 22 atoms in the primitive cell, 26.30 Å³ per atom, 4.53 g/cm³", "Neighbours: Li1 and Li2 have 4 Se at 2.64 to 2.73 Å [LiSe₄, with angles of 84 to 124°]. In1 and In2 have 4 Se at 2.61 to 2.64 Å [InSe₄, with angles of 89 to 117°]. Ge has 4 Se (1 at 2.33, 2 at 2.34 and 1 at 2.35 Å) [GeSe₄ tetrahedron, angles 104 to 116°]. Se1 and Se5 have 2 In at 2.61 to 2.62 Å and 2 Li at 2.69 to 2.71 Å. Se2, Se3, Se4 and Se6 have 1 Ge at 2.33 to 2.35 Å, 1 In at 2.61 to 2.64 Å and 1 Li at 2.64 to 2.73 Å. The shortest Li–Ge distance is 3.72 Å, In–Ge 3.72 Å and In–In 3.90 Å.", "DFT ends in this structure both from the starting structure and from a learned potential's guess.", "Formation energy: −0.797 eV per atom, from bcc Li (space group Im-3m), tetragonal In (space group I4/mmm), Ge (space group Fd-3m) and trigonal Se (space group P3_121).", "Magnetism: no moments survive from a start with parallel spins.", "Band gap (SCAN): 1.56 eV, direct, at Γ."]}, "run_times": {"this_calculation": ["The learned potential PET-MAD, first guess at the structure, which DFT may not use (22 atoms): 12 s on 4 vCPUs (AMD EPYC).", "VASP, SCAN single point, 3 runs (22 atoms): from 5.8 min (15 k-points, spin-polarised, light settings) to 9.4 min (32 k-points) on 16 vCPUs, summing to 22 min.", "The learned potential PET-OMat, finite-difference Hessian to precondition DFT's relaxation, 2 runs (22 atoms): 14 to 16 s each on 4 vCPUs (AMD EPYC).", "VASP, SCAN relaxation, 2 runs (22 atoms): 16 min (15 k-points, 3 steps) and 26 min (9 k-points, 5 steps) on 16 vCPUs.", "VASP, SCAN single point with band energies (22 atoms, 18 k-points, bands at 65 k-points): 31 min on 16 vCPUs (AMD EPYC).", "Together these used 25 vCPU-hours."]}}